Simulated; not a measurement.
{"formula": "Y2MgTe4", "space_group": "C2/m", "property": "spin–orbit splittings at the band edges", "method": {"name": "r²SCAN with spin–orbit coupling", "program": "dft", "known_error": "In our tests on 11 semiconductors with no atom heavier than tellurium, r²SCAN's split-off energies were typically 5% under the measured ones (in Carrier and Wei, arXiv:cond-mat/0403409), while its gaps are usually too narrow, and its spin splittings have had only one test against measurement (Sakano et al., arXiv:1205.3005)."}, "notes": ["The bands, and so the gap, were made self-consistent with spin–orbit coupling, with no atom moved.", "The crystal has an inversion, which with time reversal keeps every level twofold, so no band's spins are split.", "Coordinates of k are in the reciprocal axes of the conventional cell.", "The remaining notes are on the crystal's structure and ground state.", "The gap in r²SCAN+rVV10 is typically 20 to 30% too narrow, by our tests.", "With spin–orbit coupling a gap in r²SCAN+rVV10 is usually too narrow, so it needn't be nearer the real one than the gap without."], "values": {"r²SCAN_gap_without_the_coupling_eV": 1.26, "r²SCAN_gap_with_the_coupling_eV": 1.0, "valence_top_at": "Γ", "conduction_bottom_at": "near k = (0.99, 0.49, −0.49)", "valence_spin_splitting_meV": 0, "valence_spin_splitting_coefficient_α_eV_Å": 0, "conduction_spin_splitting_meV": 0, "conduction_spin_splitting_coefficient_α_eV_Å": 0}, "structure": {"cell": {"a": 15.713, "b": 4.3, "c": 7.508, "beta": 118.04}, "sites": [["Y", "4i", 0.2622, 0, 0.2751], ["Mg", "2a", 0, 0, 0], ["Te", "4i", 0.1145, 0, 0.4374], ["Te", "4i", 0.3733, 0, 0.0292]], "relaxed_in": "r²SCAN+rVV10", "starting_structure": "a calculated one from the Alexandria database"}, "ground_state": {"method": "r²SCAN+rVV10", "program": "dft", "energy_above_hull_meV_per_atom": 14, "magnetic_order": "none"}, "notes_on_the_results": {"notes": ["Without the coupling, the valence edge at Γ has three levels within 152 meV. With it, the second pair of levels there lies 94 meV lower than the first, and the third 945 meV lower. The closest fit to one threefold level has a split-off energy of 891 meV. That doesn't count as a value, since without the coupling another level lies 798 meV lower, and the coupling here may be strong enough to mingle the two.", "Without the coupling, the conduction edge isn't a threefold level that lies clear of the other bands, so it gets no split-off energy."]}, "run_times": {"this_property": ["r²SCAN single point, 2 runs (7 atoms): 7 s (48 k-points) and 13 s (200 k-points) on 4 vCPUs (AMD EPYC).", "r²SCAN single point with band energies, 2 runs (7 atoms, 48 k-points): 8 s (bands at 13 k-points) and 18 s (bands at 91 k-points) on 4 vCPUs (AMD EPYC).", "r²SCAN+SOC single point with band energies (7 atoms, 48 k-points, with a search for the band edges over many further k-points): 10 s on 16 vCPUs (AMD EPYC).", "Together these used 5.7 vCPU-minutes."]}}